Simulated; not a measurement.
{"conductor": "Mo (bcc)", "boundary": "Σ3 (11-1)/(-1-15)[1-10] asymmetric tilt boundary", "disorientation_deg": 60.0, "series": ["The resistance of grain boundaries in Mo (bcc): the misorientation of the (111) twin, on other planes through [1-10]", "The resistance of the Σ3 (11-1)/(-1-15)[1-10] asymmetric tilt boundary in cubic conductors"], "method": "Landauer transmission at zero bias between two semi-infinite perfect crystals, from plane-wave PAW DFT in our DFT code, in r²SCAN, PBEsol and LAK (the meta-GGA of Lebeda, Aschebrock and Kümmel), all on one structure. The junction's potential comes from a slab of 163 atoms, with about 15 Å or more of each crystal, k-points that span 38 Å or more, a Gaussian smearing of 0.1 eV and no search for lower electronic states. The program then solved that slab again with Fermi–Dirac occupations at 300 K, on k-points that it chose for an error of 1% in the resistance (258 inequivalent ones in r²SCAN, where the table of runs counts the first run's). Each crystal's potential comes from a bulk run of its own. The plane waves fade out smoothly around 450 eV in r²SCAN, 300 eV in PBEsol and 570 eV in LAK. The conductance per area, G, is averaged over the electrons' energies at 300 K, with the atoms at rest, and is summed over 350 inequivalent k-points in r²SCAN, which the program refined. With G₁ and G₂ the perfect crystals' ballistic conductances, the specific resistance is 1/G − (1/G₁ + 1/G₂)/2, a formula that takes the arriving electrons' directions to be randomised. 1 fΩ m² is 10⁻¹⁵ Ω m².", "structure_found_by": "The clean boundary is flat, ordered and at 0 K. 1,407 trials on interatomic potentials, ranked by the learned potential PET-MAD, proposed its forms. r²SCAN relaxed the best in a periodic bicrystal, whose boundaries are about 14 Å apart, and this is the lowest that ended soundly, or the simplest that ties with it. It was then set between two perfect crystals at r²SCAN's lattice, which were held at the offset of that bicrystal's grains, and r²SCAN relaxed the 20 Å between them again, in a slab with about 7 Å or more of each.", "tests": "On 15 ordered grain boundaries in 11 conductors, 25 Å of each crystal in the slab changed the resistance by at most 0.5%. Relaxing a region about 10 Å thicker around each of those boundaries changed its resistance by at most 2%. As a second code, SIESTA with TBtrans repeated 200 of our smaller ordered boundaries in PBEsol, on the same structures and by the same formula. Of those, 95 had a guest, and 183 were drawn at random. It gave no result on 2 more. Our DFT code's whole resistance differed from SIESTA's by a median 1.3%, and by at most 20%.", "lab_check": "This method missed its lab check. As a share of what measured polycrystals show for each boundary crossed, which is itself uncertain by up to twofold, the median resistance of clean coincidence boundaries was about 90% in Al, 20% in Cu and 20% in Ni. Against less certain measurements it was about 50% in Au and 80% in Mo. Aluminium's coherent twin resisted 9 times as much as in its one measurement, in each of two programs. Earlier studies by this method missed too, as real boundaries in bulk metals resisted more than the calculated ones.", "results": {"r²SCAN": {"specific_resistance_fOhm_m2": 0.754, "conductance_per_fOhm_m2": 0.6364, "perfect_crystal's_ballistic_conductance_per_fOhm_m2": {"lower grain": 1.21, "upper grain": 1.23}, "percent_of_channels_reflected": {"lower grain": 47.5, "upper grain": 48.5}, "percent_that_must_reflect_for_want_of_a_channel_at_the_same_wavevector_of_this_cell": {"lower grain": 6.0, "upper grain": 8.0}, "program's_estimate_of_the_k_sum's_error_in_the_conductance_percent": 0.7}, "PBEsol": {"specific_resistance_fOhm_m2": 0.736, "conductance_per_fOhm_m2": 0.6544, "perfect_crystal's_ballistic_conductance_per_fOhm_m2": {"lower grain": 1.25, "upper grain": 1.27}, "percent_of_channels_reflected": {"lower grain": 47.8, "upper grain": 48.6}, "percent_that_must_reflect_for_want_of_a_channel_at_the_same_wavevector_of_this_cell": {"lower grain": 7.0, "upper grain": 8.0}, "program's_estimate_of_the_k_sum's_error_in_the_conductance_percent": 0.7}, "LAK": {"specific_resistance_fOhm_m2": 0.777, "conductance_per_fOhm_m2": 0.6142, "perfect_crystal's_ballistic_conductance_per_fOhm_m2": {"lower grain": 1.16, "upper grain": 1.19}, "percent_of_channels_reflected": {"lower grain": 47.1, "upper grain": 48.4}, "percent_that_must_reflect_for_want_of_a_channel_at_the_same_wavevector_of_this_cell": {"lower grain": 6.0, "upper grain": 8.0}, "program's_estimate_of_the_k_sum's_error_in_the_conductance_percent": 0.7}}, "range_across_methods_as_percent_of_their_mean": 5.5, "resistivity_that_one_such_boundary_across_a_line_every_10_nm_would_add_uOhm_cm": {"r²SCAN": 7.54, "PBEsol": 7.36, "LAK": 7.77}, "copper_calculated_likewise": {"boundary": "Σ5 (210)[001] symmetric tilt boundary", "specific_resistance_fOhm_m2": {"r²SCAN": 0.142, "PBEsol": 0.14, "LAK": 0.146}, "this_boundary's_over_that": {"r²SCAN": 5.3, "PBEsol": 5.3, "LAK": 5.3}}, "the_boundary": {"about": "In r²SCAN, for the clean boundary in the periodic bicrystal. A bond joins atoms within 3.8 Å. An atom is disturbed if its neighbours lie, as a root mean square, over a tenth of the shortest bond from their places in either grain.", "lattice_constants_A": [3.151, 3.151, 3.151], "energy_J_m2": 1.083, "excess_volume_A3_per_A2": 0.1, "repeat's_area_A2": 51.6, "the_boundary's_plane_is": "no mirror or glide plane", "disturbed_atoms_per_nm2": 23.3, "net_bonds_missing_per_nm2": 3.9, "shortest_distances_A": {"bicrystal": {"Mo–Mo": 2.48}, "bulk": {"Mo–Mo": 2.73}}}, "its_electrons": {"method": "r²SCAN", "percent_reflected_at_0.15_eV_below_the_Fermi_level_at_it_and_0.15_eV_above": [47, 48, 48], "least_and_most_Bader_charge_e": {"between_the_crystals": {"Mo": [-0.13, 0.06]}, "in_the_lower_crystal": {"Mo": 0.01}}}, "structure": {"repeat_in_the_plane_A": [[4.4559, 0.0, 0.0], [2.2279, 11.5767, 0.0]], "lower_crystal": {"fills_the_heights_below_A": 3.879, "vectors_A": [[-4.4559, 0.0, 0.0], [2.2279, -3.8589, 0.0], [-2.2279, 1.2863, 0.9096]], "atoms_A": [["Mo", 4.456, 7.718, 7.062]]}, "atoms_between_A": [["Mo", 2.228, 3.861, 4.338], ["Mo", 0.0, 0.004, 4.337], ["Mo", 4.456, 7.717, 4.341], ["Mo", 4.456, 5.145, 5.24], ["Mo", 2.228, 1.288, 5.236], ["Mo", 2.228, 9.007, 5.239], ["Mo", 2.228, 6.432, 6.154], ["Mo", 4.456, 2.577, 6.151], ["Mo", 4.456, 10.293, 6.148], ["Mo", 4.456, 7.72, 7.057], ["Mo", 0.0, 0.005, 7.056], ["Mo", 2.228, 3.86, 7.062], ["Mo", 2.228, 9.005, 7.971], ["Mo", 4.456, 5.148, 7.985], ["Mo", 2.228, 1.297, 7.98], ["Mo", 4.456, 10.301, 8.87], ["Mo", 2.228, 6.423, 8.883], ["Mo", 4.456, 2.579, 8.888], ["Mo", 0.0, 0.014, 9.775], ["Mo", 4.456, 7.721, 9.788], ["Mo", 2.228, 3.855, 9.805], ["Mo", 2.228, 9.009, 10.649], ["Mo", 2.228, 1.291, 10.713], ["Mo", 4.456, 5.144, 10.714], ["Mo", 4.456, 10.314, 11.599], ["Mo", 2.228, 6.436, 11.604], ["Mo", 4.456, 2.571, 11.617], ["Mo", 4.456, 7.712, 12.502], ["Mo", 4.456, 0.055, 12.504], ["Mo", 2.228, 3.834, 12.539], ["Mo", 2.228, 9.23, 13.286], ["Mo", 2.228, 1.235, 13.424], ["Mo", 4.456, 5.082, 13.465], ["Mo", 2.228, 6.953, 14.262], ["Mo", 4.456, 2.498, 14.403], ["Mo", 4.456, 9.293, 14.763], ["Mo", 2.228, 4.54, 15.156], ["Mo", 2.228, 11.497, 15.303], ["Mo", 4.456, 6.738, 15.695], ["Mo", 2.228, 2.05, 16.012], ["Mo", 2.228, 8.896, 16.248], ["Mo", 4.456, 4.174, 16.608], ["Mo", 4.456, 11.054, 16.784], ["Mo", 2.228, 6.31, 17.224], ["Mo", 4.456, 1.596, 17.452], ["Mo", 4.456, 8.473, 17.772], ["Mo", 2.228, 3.73, 18.123], ["Mo", 2.228, 10.61, 18.36], ["Mo", 4.456, 5.889, 18.703], ["Mo", 2.228, 1.165, 18.982], ["Mo", 2.228, 8.047, 19.29], ["Mo", 4.456, 3.309, 19.612], ["Mo", 4.456, 10.19, 19.861], ["Mo", 2.228, 5.462, 20.227], ["Mo", 4.456, 0.74, 20.494], ["Mo", 4.456, 7.614, 20.81], ["Mo", 2.228, 2.884, 21.125], ["Mo", 2.228, 9.751, 21.413], ["Mo", 4.456, 5.029, 21.725], ["Mo", 2.228, 0.314, 22.021], ["Mo", 2.228, 7.18, 22.326], ["Mo", 4.456, 2.459, 22.634], ["Mo", 4.456, 9.322, 22.926], ["Mo", 2.228, 4.602, 23.251], ["Mo", 2.228, 11.464, 23.534], ["Mo", 4.456, 6.754, 23.846]], "upper_crystal": {"fills_the_heights_above_A": 23.994, "vectors_A": [[4.4559, 0.0, 0.0], [2.2279, 11.5767, 0.0], [-2.2279, -4.7164, 0.3032]], "atoms_A": [["Mo", 4.456, 7.603, 20.81]]}}, "run_times": ["r²SCAN relaxation between two leads, in our DFT code (113 atoms): 19 s on one H200.", "r²SCAN transmission in our DFT code (163 atoms): 2,637 s on one H200.", "PBEsol transmission in our DFT code (163 atoms): 626 s on one H200.", "LAK transmission in our DFT code (163 atoms): 4,299 s on one H200."]}